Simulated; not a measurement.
{"formula": "Na3Tl3PbCl8", "space_group": "R-3m", "property": "band gap", "method": {"name": "HSE06, without phonons or spin–orbit coupling, but for the values that name the coupling", "program": "dft", "known_error": "In our tests on 150 semiconductors to which it gave 1 to 4 eV, HSE06 missed the measured gap by 0.3 eV on average, and was up to about 1 eV too narrow in ionic ones."}, "notes": ["The change that spin–orbit coupling makes to the gap is from HSE06 made self-consistent with it.", "In our tests on five halides of Tl or Pb, HSE06's gap with the coupling was 0.4 to 1.0 eV narrower than the measured one.", "Coordinates of k are in the reciprocal axes of the conventional cell."], "values": {"band_gap_eV": 3.81, "gap_type": "indirect", "valence_top_at": "zone-boundary point k = (0, 0, 1.5)", "conduction_bottom_at": "Γ", "least_direct_gap_eV": 4.3, "least_direct_gap_at": "Γ", "band_gap_with_spin_orbit_eV": 3.66, "least_direct_gap_with_spin_orbit_eV": 4.13}, "structure": {"cell": {"a": 8.19, "c": 21.994}, "sites": [["Na", "9d", 0.5, 0, 0.5], ["Tl", "9e", 0.5, 0, 0], ["Pb", "3b", 0, 0, 0.5], ["Cl", "6c", 0, 0, 0.2365], ["Cl", "18h", 0.1626, 0.8374, 0.0954]], "relaxed_in": "r²SCAN+rVV10", "starting_structure": "a calculated one from the Alexandria database"}, "ground_state": {"method": "r²SCAN+rVV10", "program": "dft", "energy_above_hull_meV_per_atom": 50, "band_gap_eV": 3.22, "band_gap_with_spin_orbit_eV": 3.07, "magnetic_order": "none"}, "run_times": {"this_property": ["HSE06 single point with band energies (15 atoms, 16 k-points, bands at 4 k-points): 40 s on 16 vCPUs (Intel Xeon).", "HSE06 single point (15 atoms, 2×2×2 k-mesh): 16 s on 16 vCPUs (Intel Xeon).", "HSE06+SOC single point (15 atoms, 2×2×2 k-mesh): 38 s on 16 vCPUs (Intel Xeon).", "Together these used 25 vCPU-minutes."]}}